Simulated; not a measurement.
{"formula": "AgV2S4", "space_group": "C2/m", "property": "magnetic ground state among collinear orders", "method": {"name": "r²SCAN", "program": "dft", "known_error": "On metals of V to Ni other than oxides and halides in our tests, it told rightly whether a magnet has a net moment or is an antiferromagnet in 82 of 96, made strong magnets' net moments 14% too large on average, and gave moments to 13 of 22 that have no magnetic order. Its competing phases and elements may have used any of our builds. Put on one zero, their energies agreed within 0.13 meV per atom in nine of ten, but about one magnetic run in fifty ended in another state."}, "notes": ["The moments are spins alone, and a site's is that within a sphere whose radius is about 0.4 of its atom's shortest bond.", "A label such as S1 counts that element's sites, in the structure's order.", "The polarisation is averaged over about 0.1 eV.", "Without a U, r²SCAN can turn an insulating sulfide or selenide with moments into a metal, as r²SCAN did GaV₄S₈ in our tests, though most such metals had no gap in HSE06 either.", "r²SCAN can give a metal moments that are too large, or that the real one lacks, and can choose the wrong order."], "caution": "Some of these results are doubtful; see the notes after them.", "structure": {"cell": {"a": 13.853, "b": 3.364, "c": 5.947, "beta": 113.06}, "sites": [["Ag", "2a", 0, 0, 0], ["V", "4i", 0.2516, 0, 0.2834], ["S", "4i", 0.1327, 0, 0.4756], ["S", "4i", 0.3483, 0, 0.0106]], "relaxed_in": "r²SCAN", "starting_structure": "a calculated one from the Open Quantum Materials Database"}, "values": {"magnetic_order": "ferromagnetic", "kind_of_order_is_decided_in_this_method": false, "net_moment_μB_per_formula_unit": 3.0, "magnetisation_T": 0.27, "site_moments_μB": {"V": 1.42, "S1": -0.09, "S2": -0.08}, "spin_polarisation_at_fermi_level_percent": 100, "whole_band_gap_of_the_insulating_spin_eV": 0.51, "list_of_orders": [{"order": "parallel spins", "energy_meV_per_magnetic_atom": 0}, {"order": "spins opposed in none of the V–V pairs at 3.09 Å, none at 3.75 Å and all at 6.33 Å", "energy_meV_per_magnetic_atom": 1.7}, {"order": "spins opposed in none of the V–V pairs at 3.09 Å, all at 3.75 Å and all at 6.33 Å", "energy_meV_per_magnetic_atom": 42}, {"order": "spins opposed in none of the V–V pairs at 3.09 Å, all at 3.75 Å and none at 6.33 Å", "energy_meV_per_magnetic_atom": 44}, {"order": "spins opposed in all of the V–V pairs at 3.09 Å, none at 3.75 Å and all at 6.33 Å", "energy_meV_per_magnetic_atom": 133}]}, "ground_state": {"method": "r²SCAN", "program": "dft", "energy_above_hull_meV_per_atom": 21}, "notes_on_the_results": {"notes": ["By their coarse meshes of k-points, the list's energies can be several meV off.", "The magnetic order is undecided, since the lowest states are too close to rank with confidence. One of them has opposed spins and no net moment, and the values are for another.", "This is the lowest state found from 13 collinear starts. The list's distances and energies, per V, are from rougher runs with fewer k-points, on the structure relaxed from parallel spins. With the full k-points, and relaxed only where that promised a gain, the best other state lies 1.5 meV per V higher. The list leaves out further states, from +82 up.", "It is a half-metal, with its gap in the minority spin."]}}